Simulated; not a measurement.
{"property": "formation energy and charge levels of a defect in a 2D semiconductor or insulator", "host": "monolayer SnS₂ (1T)", "formula": "SnS2", "defect": "Sb on a site of S", "symbol": "Sb_S", "series": ["Atoms on a site of S, in monolayer SnS₂, with what is put in changing", "Monolayers with Sb on the site of an anion, with the host changing"], "method": "Plane-wave PAW DFT in our DFT code, on a free-standing monolayer that repeats only in its plane, with no symmetry and no vibrations. r²SCAN+rVV10 made 77 rough relaxations in a cell of 36 sites at one k-point, from different sites, remade bonds, random moves and net spins, and from the lowest neutral shapes among 120 relaxations in the learned potential PET-MAD and in another. r²SCAN+rVV10 relaxed the lowest few at each charge in the main cell of 108 sites at Γ, and HSE06, which has no dispersion here, relaxed the lowest few of those, and each charge's shape at the next. r²SCAN+rVV10 also tried HSE06's lowest. rev-vdW-DF2 relaxed only r²SCAN+rVV10's lowest, or failing that HSE06's. Each of these three functionals has its own lattice, which is held. Forces were brought under 0.025 eV/Å. The charges from −2 to +2 were tried. The screened hybrid is a single point on HSE06's structure. It is r²SCAN with a share of exact exchange that follows the sheet's calculated screening, from 13% at short range to 100% at long range. Spin–orbit coupling is only in the values that name it, which are single points with any moment along the normal. Each listed charge's lowest state in the main cell was tested by our DFT code's search for lower electronic states. A charged cell is corrected to a lone defect by our own form of the dielectric-slab correction (after Komsa and others, Phys. Rev. X 4, 031044), with r²SCAN+rVV10's static polarisabilities and the far atoms' potentials. The large cell has 192 sites.", "lab_check_and_known_error": "This kind missed its lab check for levels, sites and ionisation energies, and passed it for the type of doping. The levels were measured by tunnelling in Mo and W dichalcogenides on substrates, while these sheets are free, and are themselves uncertain by 0.1 to 0.35 eV. With spin–orbit shifts added, HSE06's one-electron levels missed 21 measured depths by 0.30 eV on average (14% of the gap, against a mark of 10%), mostly by being shallower, and ordered 87% of clearly different pairs rightly. Its charge transition levels missed 12 by 0.29 eV (15%), the screened hybrid's by 0.27 (14%), and both ordered only 55% rightly. HSE06 had the measured type of doping in 24 of 26 cases, and the site, shape or spin in 10 of 14, some of them measured on thicker crystals, and two hosts' ionisation energies missed by 3% on average. Before doubtful measurements were set aside those were 25 of 29, 10 of 15 and, for three hosts, 6%. No formation energy was checked against a measurement. In r²SCAN+rVV10, and mostly in Mo and W dichalcogenides, a cell about twice as large moved formation energies and levels by 0.02 eV on average (under 1% of the mean energy or gap), though a shallow carrier's can move by 0.2. In that functional VASP repeated 49 formation energies to 0.02 eV on average (0.7% of their mean size), and 99 levels to under 0.01 eV (0.3% of the gap). In 59 cases from across this kind, a search with three times the starts found an HSE06 state that was over 0.1 eV lower (4% of a typical gap) at 10 of 195 charges, by up to 0.85 eV, though at none in a Mo or W dichalcogenide.", "definitions": "A defect counts as named while its guests stay near their sites and no other atom leaves its own by most of a bond. Other defects of the same atoms, such as swaps, weren't searched in full. Charge transition levels are thermodynamic, between the lowest shapes and spins found at each charge, and include the weakly screened energy of charging a sheet in vacuum. Of the band gaps, only the screened hybrid's and G₀W₀'s have that energy too, so a level just beyond another method's edge (a negative depth) can be inside a free sheet's gap. The screened hybrid's depths can be a few tenths of an eV too large, as its gap is mostly wider than G₀W₀'s and lacks spin–orbit coupling. A substrate or a dielectric would narrow the gap, and make donors and acceptors shallower. A carrier spreads over the cell if its mean weight on the outer half of the atoms is over 60% of that on all. A charge that is only such a carrier isn't counted, and a method that doesn't hold a charge has no value for its levels. A defect that is positive at mid-gap acts as a donor, and one that is negative as an acceptor, while a neutral one may still be a deep trap. There two charges are given where a level lies within 0.1 eV, and a neutral defect's spread carrier counts as given up. The screening length is 2π times the in-plane polarisability. One-electron levels are Kohn–Sham eigenvalues above that method's valence band, aligned by the far atoms with no charge correction. They're among the ten bands on either side of the last filled one, less those that spread over the cell. Without spin or spin–orbit coupling each holds two electrons. HSE06's solid reservoirs have r²SCAN+rVV10's cells, which are scaled to its own minimum unless they hold layers, chains or molecules. In a limit that is rich in one of the host's elements, the monolayer sets the other's, and no further compound is considered. A method in which the monolayer is unstable against its elements has no such limits. Heights count from the bent sheet, and nearest atoms are in Å from the defect's middle, with z along the normal. Moments are Hirshfeld's. A small v is a vacancy.", "notes": ["At the charge -2, r²SCAN+rVV10 didn't hold a further electron at the defect.", "The charge +3 wasn't tried, and may be stable too."], "host_values": {"lattice_constants_Å": {"HSE06": [3.66], "r²SCAN+rVV10": [3.655], "rev-vdW-DF2": [3.683]}, "bonds_in_HSE06_Å": {"Sn–S": [2.56]}, "band_gap_eV": {"HSE06": 2.52, "screened hybrid": 3.58, "r²SCAN+rVV10": 1.95, "rev-vdW-DF2": 1.48, "r²SCAN+rVV10 with spin–orbit coupling": 1.96, "G₀W₀ from r²SCAN, on HSE06's structure": 3.38}, "valence_band_from_the_vacuum_eV": {"HSE06": -7.44, "screened hybrid": -8.03, "r²SCAN+rVV10": -7.11, "rev-vdW-DF2": -6.95, "r²SCAN+rVV10 with spin–orbit coupling": -7.11}, "static_screening_length_in_r²SCAN+rVV10_Å": 46.2, "carriers_trapped_by_the_perfect_sheet": {"about": "In the same cells and methods, the sheet with no defect was searched for a pair of holes or of electrons that traps itself, from joined atoms and broken bonds, and in HSE06 for a single carrier, from a few distortions. A positive depth means that they are lower trapped than in the band, and a negative one that the state is metastable. No barrier to trapping was calculated, and none of this was checked against a measurement.", "states": [{"carriers": "two holes", "structure_in_HSE06": "Of the host's atoms, these have drawn together: S–S from 3.66 to 2.11 Å. Of the host's atoms, these have drawn apart: S–Sn from 2.56 to 3.73 Å and S–Sn from 2.56 to 3.74 Å. The sheet bends by 0.2 Å across the cell.", "transition": "(+2/0)", "above_the_valence_band_eV": {"HSE06": 0.08, "screened hybrid": 0.51, "r²SCAN+rVV10": -0.37}}]}, "formation_energy_eV_per_formula_unit": {"HSE06": -1.36, "r²SCAN+rVV10": -1.38, "rev-vdW-DF2": -1.11}}, "formation_energy_when_neutral_eV": {"from solid Sb (R-3m) and α-S": {"HSE06": 2.38, "r²SCAN+rVV10": 2.41, "rev-vdW-DF2": 2.12, "r²SCAN+rVV10 in the large cell": 2.41}, "on the two limits": "They are lower bounds, since a guest's own compounds with the host's elements may form first, which can raise them by several eV.", "Sn-rich, with Sb from solid Sb (R-3m)": {"HSE06": 1.7, "r²SCAN+rVV10": 1.72, "rev-vdW-DF2": 1.56}, "S-rich, with Sb from solid Sb (R-3m)": {"HSE06": 2.38, "r²SCAN+rVV10": 2.41, "rev-vdW-DF2": 2.12}}, "charge_with_the_Fermi_level_at_mid_gap": {"HSE06": "+1 or 0", "screened hybrid": "+1 or 0", "r²SCAN+rVV10": "0", "rev-vdW-DF2": "+1 or 0"}, "charges_stable_within_the_gap": {"HSE06": [2, 1, 0, -1], "screened hybrid": [2, 1, 0, -1]}, "charge_transition_levels": [{"transition": "(+2/+1)", "caution": "Some of these results are doubtful; see the notes after them.", "from_the_vacuum_eV": {"HSE06": -7.02, "screened hybrid": -7.07, "r²SCAN+rVV10": -7.06, "rev-vdW-DF2": -7.14, "r²SCAN+rVV10 with spin–orbit coupling": -7.05, "r²SCAN+rVV10 in the large cell": -7.08}, "above_the_valence_band_eV": {"HSE06": 0.42, "screened hybrid": 0.95, "r²SCAN+rVV10": 0.06, "rev-vdW-DF2": -0.2, "r²SCAN+rVV10 with spin–orbit coupling": 0.06, "r²SCAN+rVV10 in the large cell": 0.04}, "below_the_conduction_band_eV": {"HSE06": 2.1, "screened hybrid": 2.63, "r²SCAN+rVV10": 1.9, "rev-vdW-DF2": 1.68, "r²SCAN+rVV10 with spin–orbit coupling": 1.9, "r²SCAN+rVV10 in the large cell": 1.92}, "notes_on_the_results": {"caution": ["At the charge +1 the same atoms were 0.3 eV lower as another defect, in HSE06, which isn't counted."]}}, {"transition": "(+1/0)", "caution": "Some of these results are doubtful; see the notes after them.", "from_the_vacuum_eV": {"HSE06": -6.1, "screened hybrid": -6.29, "r²SCAN+rVV10": -6.26, "rev-vdW-DF2": -6.15, "r²SCAN+rVV10 with spin–orbit coupling": -6.28, "r²SCAN+rVV10 in the large cell": -6.28}, "above_the_valence_band_eV": {"HSE06": 1.34, "screened hybrid": 1.73, "r²SCAN+rVV10": 0.85, "rev-vdW-DF2": 0.8, "r²SCAN+rVV10 with spin–orbit coupling": 0.84, "r²SCAN+rVV10 in the large cell": 0.84}, "below_the_conduction_band_eV": {"HSE06": 1.18, "screened hybrid": 1.85, "r²SCAN+rVV10": 1.1, "rev-vdW-DF2": 0.69, "r²SCAN+rVV10 with spin–orbit coupling": 1.12, "r²SCAN+rVV10 in the large cell": 1.12}, "notes_on_the_results": {"caution": ["At the charge +1 the same atoms were 0.3 eV lower as another defect, in HSE06, which isn't counted."]}}, {"transition": "(0/-1)", "from_the_vacuum_eV": {"HSE06": -5.9, "screened hybrid": -5.95, "r²SCAN+rVV10": -5.85, "rev-vdW-DF2": -5.91, "r²SCAN+rVV10 with spin–orbit coupling": -5.84, "r²SCAN+rVV10 in the large cell": -5.87}, "above_the_valence_band_eV": {"HSE06": 1.54, "screened hybrid": 2.08, "r²SCAN+rVV10": 1.27, "rev-vdW-DF2": 1.03, "r²SCAN+rVV10 with spin–orbit coupling": 1.27, "r²SCAN+rVV10 in the large cell": 1.24}, "below_the_conduction_band_eV": {"HSE06": 0.98, "screened hybrid": 1.51, "r²SCAN+rVV10": 0.69, "rev-vdW-DF2": 0.45, "r²SCAN+rVV10 with spin–orbit coupling": 0.68, "r²SCAN+rVV10 in the large cell": 0.71}}], "agreement_of_the_methods": "HSE06, r²SCAN+rVV10 and rev-vdW-DF2 agree on the sign of the formation energy from the elements, and span 0.29 eV, or 12% of the largest. HSE06, screened hybrid, r²SCAN+rVV10 and rev-vdW-DF2 agree on its charge at mid-gap, though a level lies close to there. From the vacuum, the 4 functionals' (+2/+1) levels span 0.12 eV, or 5% of HSE06's gap. From the vacuum, the 4 functionals' (+1/0) levels span 0.19 eV, or 8% of HSE06's gap. From the vacuum, the 4 functionals' (0/-1) levels span 0.10 eV, or 4% of HSE06's gap.", "states": [{"charge": 2, "method": "HSE06", "net_spin_μB": 1, "structure": "One Sb lies 1.03 Å outwards and 0.81 Å sideways from a site of S, with 1 S at 2.48 Å and 1 Sn at 2.93 Å. From it, that site's other neighbours are 2 Sn at 3.44 and 4.18 Å. Of the host's atoms, these have drawn apart: S–Sn from 2.56 to 3.49 Å. The sheet bends by 0.2 Å across the cell.", "largest_moments_μB": ["Sb 0.70", "S 0.06"], "Bader_charges_e": ["Sb +0.49"], "one_electron_levels_in_the_gap_eV": {"HSE06": ["0.18: up, filled, 51% on S, 36% on Sb, 13% on Sn", "0.66: up, filled, 48% on Sb, 43% on S, 10% on Sn", "0.38: down, filled, 54% on S, 31% on Sb, 15% on Sn", "2.14: down, empty, 45% on Sb, 37% on S, 18% on Sn"], "r²SCAN+rVV10 with spin–orbit coupling": ["0.09: filled", "0.24: filled", "0.56: filled", "1.53: empty", "1.82: empty"]}, "charge_correction_eV": 2.48, "nearest_atoms": ["Sb 0.38 -0.15 2.46", "Sn -0.37 -1.97 0.28", "S 2.69 0.10 1.60", "Sn -2.42 1.28 -0.31", "Sn 1.59 1.26 -0.43", "S 1.52 -3.21 1.64", "S -2.13 -0.94 -1.33", "S -2.16 3.21 1.27", "S 1.42 -1.00 -1.42", "S 1.45 3.22 1.19", "S -3.97 0.22 1.41", "S -0.40 2.18 -1.61", "S -2.27 -3.04 1.62"]}, {"charge": 1, "method": "HSE06", "net_spin_μB": 0, "structure": "One Sb lies 0.72 Å outwards and 0.32 Å sideways from a site of S, with 1 S at 2.54 Å and 2 Sn at 2.85 and 3.04 Å. From it, that site's other neighbours are 1 Sn at 3.43 Å. Of the host's atoms, these have drawn apart: S–Sn from 2.56 to 3.74 Å. The sheet bends by 0.3 Å across the cell.", "Bader_charges_e": ["Sb +0.32"], "one_electron_levels_in_the_gap_eV": {"HSE06": ["0.38: filled, 50% on S, 36% on Sb, 14% on Sn", "0.69: filled, 55% on S, 29% on Sb, 16% on Sn"], "r²SCAN+rVV10 with spin–orbit coupling": ["0.27 (×2): filled", "0.62 (×2): filled"]}, "charge_correction_eV": 0.65, "nearest_atoms": ["Sb 0.00 0.00 2.18", "Sn -1.97 1.22 0.21", "S 2.46 0.19 1.57", "Sn -0.32 -2.02 0.20", "Sn 1.66 1.34 -0.51", "S -2.09 -0.90 -1.27", "S 1.49 -0.97 -1.48", "S -3.85 0.16 1.65", "S 1.59 -3.22 1.58", "S 1.60 3.34 1.18", "S -0.32 2.28 -1.57", "S -2.00 3.46 1.47", "S -2.16 -3.13 1.62"], "next_states_found": [{"higher_by_eV": {"HSE06": 0.5}, "net_spin_μB": 2, "structure": "One Sb lies 0.68 Å outwards from a site of S, with 3 Sn at 3.04, 3.08 and 3.16 Å."}]}, {"charge": 0, "method": "HSE06", "net_spin_μB": 1, "structure": "One Sb lies 0.60 Å outwards from a site of S, with 3 Sn at 2.84 (×2) and 3.20 Å.", "largest_moments_μB": ["Sb 0.57", "Sn 0.08", "S 0.06", "S 0.06"], "Bader_charges_e": ["Sb -0.01"], "one_electron_levels_in_the_gap_eV": {"HSE06": ["0.26: up, filled, 45% on S, 43% on Sb, 12% on Sn", "0.64: up, filled, 58% on S, 27% on Sb, 15% on Sn", "0.70: up, filled, 48% on S, 40% on Sb, 12% on Sn", "0.45: down, filled, 46% on S, 40% on Sb, 14% on Sn", "0.75: down, filled, 57% on S, 26% on Sb, 16% on Sn", "1.91: down, empty, 42% on S, 38% on Sb, 20% on Sn"], "r²SCAN+rVV10 with spin–orbit coupling": ["0.17: filled", "0.27: filled", "0.56: filled", "0.67 (×2): filled", "1.30: empty"]}, "nearest_atoms": ["Sb 0.00 0.00 2.09", "Sn 0.01 -2.12 0.20", "Sn 1.83 1.04 0.18", "Sn -1.91 1.10 -0.22", "S 1.85 -1.08 -1.30", "S -1.80 -1.09 -1.44", "S 0.04 2.10 -1.45", "S -3.62 0.03 1.39", "S -1.84 3.12 1.39", "S 3.76 -0.03 1.60", "S 1.90 -3.25 1.61", "S 1.85 3.29 1.51", "S -1.93 -3.26 1.52"]}, {"charge": -1, "method": "HSE06", "net_spin_μB": 0, "structure": "One Sb lies 0.52 Å outwards from a site of S, with 3 Sn at 2.82 Å. The sheet bends by 0.2 Å across the cell.", "Bader_charges_e": ["Sb -0.09"], "one_electron_levels_in_the_gap_eV": {"HSE06": ["0.08: filled, 92% on S, 8% on Sn", "0.51: filled, 45% on S, 42% on Sb, 14% on Sn", "0.82 (×2): filled, 57% on S, 27% on Sb, 16% on Sn"], "r²SCAN+rVV10 with spin–orbit coupling": ["0.09 (×4): filled", "0.39 (×2): filled", "0.73 (×2): filled", "0.83 (×2): filled"]}, "charge_correction_eV": 0.58, "nearest_atoms": ["Sb 0.00 0.00 2.12", "Sn -1.82 1.05 0.23", "Sn 0.00 -2.10 0.23", "Sn 1.81 1.05 0.23", "S 0.00 2.13 -1.30", "S -1.85 -1.06 -1.30", "S 1.85 -1.07 -1.30", "S 1.93 -3.27 1.60", "S 1.87 3.31 1.60", "S -1.93 -3.27 1.60", "S -1.87 3.31 1.60", "S 3.80 -0.04 1.60", "S -3.80 -0.03 1.60"]}], "lowest_neutral_shapes_of_the_search": [{"method": "r²SCAN+rVV10, roughly, in the small cell", "above_the_lowest_eV": 0.0, "net_spin_μB": 1, "structure": "One Sb lies 0.56 Å outwards from a site of S, with 3 Sn at 2.85 (×2) and 3.13 Å."}, {"method": "r²SCAN+rVV10, roughly, in the small cell", "above_the_lowest_eV": 0.36, "net_spin_μB": 1, "structure": "One Sb lies 0.34 Å beyond the sheet's outer plane of atoms, with 2 S at 2.53 and 2.58 Å and 1 Sn at 2.77 Å. A site of S is empty, and around it Sn–Sn is 3.56, 3.68 and 3.70 Å, against 3.66 Å in the perfect sheet. Of the host's atoms, these have drawn apart: S–Sn from 2.57 to 3.53 Å and S–Sn from 2.57 to 3.56 Å. The sheet bends by 0.2 Å across the cell."}, {"method": "r²SCAN+rVV10, roughly, in the small cell", "above_the_lowest_eV": 0.44, "net_spin_μB": 1, "structure": "One Sb lies 0.23 Å outwards and 1.20 Å sideways from a site of S, with 2 S at 2.60 and 2.86 Å and 2 Sn at 2.76 and 3.09 Å. From it, that site's other neighbours are 1 Sn at 3.43 Å. Of the host's atoms, these have drawn apart: S–Sn from 2.57 to 3.44 Å and S–Sn from 2.57 to 3.47 Å. The sheet bends by 0.2 Å across the cell."}, {"method": "r²SCAN+rVV10, roughly, in the small cell", "above_the_lowest_eV": 0.79, "net_spin_μB": 1, "structure": "One Sb lies 0.43 Å beyond the sheet's outer plane of atoms, with 2 S at 2.54 and 2.60 Å and 1 Sn at 2.78 Å. A site of S is empty, and around it Sn–Sn is 3.68, 3.76 and 3.87 Å, against 3.66 Å in the perfect sheet. Of the host's atoms, these have drawn apart: S–Sn from 2.57 to 3.12 Å, S–Sn from 2.57 to 3.46 Å and S–Sn from 2.57 to 3.59 Å. The sheet bends by 0.2 Å across the cell."}], "run_times": ["r²SCAN+rVV10 single point in our DFT code (36 atoms): 12 s on 4 vCPUs (AMD EPYC).", "r²SCAN+rVV10 rough relaxations of the search, up to eight in turn, in our DFT code, 16 runs (36 atoms): 40 to 1,998 s each on 4 vCPUs (AMD EPYC, Intel Xeon).", "relaxations with a learned potential, and not DFT (36 atoms): 10 s on one shared H100.", "relaxations with the learned potential PET-MAD, and not DFT (36 atoms): 104 s on 16 vCPUs (AMD EPYC).", "r²SCAN+rVV10 single point in our DFT code, 6 runs (108 atoms): 26 to 98 s each on 16 vCPUs (AMD EPYC, Intel Xeon).", "r²SCAN+rVV10 relaxation in our DFT code, 9 runs (108 atoms): 75 to 358 s each on 16 vCPUs (AMD EPYC, Intel Xeon).", "HSE06 single point in our DFT code (108 atoms): 14 s on one H100.", "HSE06 relaxation in our DFT code, 7 runs (108 atoms): 12 to 29 s each on one H200.", "HSE06 relaxation in our DFT code, 3 runs (108 atoms): 117 to 527 s each on 16 vCPUs (AMD EPYC, Intel Xeon).", "HSE06 relaxation in our DFT code, 2 runs (108 atoms): 16 to 32 s each on one H100.", "HSE06 search for a lower electronic state in our DFT code, 4 runs (108 atoms): 23 to 29 s each on one H200.", "r²SCAN+rVV10 search for a lower electronic state in our DFT code, 4 runs (108 atoms): 126 to 177 s each on 16 vCPUs (Intel Xeon).", "screened hybrid single point in our DFT code (108 atoms): 26 s on one H200.", "screened hybrid single point with a search for a lower electronic state in our DFT code, 4 runs (108 atoms): 30 to 75 s each on one H200.", "rev-vdW-DF2 single point in our DFT code (108 atoms): 23 s on 16 vCPUs (AMD EPYC).", "rev-vdW-DF2 relaxation with a search for a lower electronic state in our DFT code, 4 runs (108 atoms): 45 to 219 s each on 16 vCPUs (AMD EPYC, Intel Xeon).", "r²SCAN+rVV10 spin–orbit single point in our DFT code (108 atoms): 13 s on one H200.", "r²SCAN+rVV10 spin–orbit single point with a search for a lower electronic state in our DFT code, 3 runs (108 atoms): 10 to 22 s each on one H200.", "r²SCAN+rVV10 single point in our DFT code (192 atoms): 11 s on one H200.", "r²SCAN+rVV10 relaxation in our DFT code, 4 runs (192 atoms): 12 to 24 s each on one H200.", "r²SCAN+rVV10 spin–orbit single point with a search for a lower electronic state in our DFT code (108 atoms): 10 s on one H100."]}